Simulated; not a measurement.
{"formula": "Ti7NbN8", "space_group": "Fm-3m", "property": "surface energy and work function", "of": {"face": "(1 1 0)", "termination": "half a plane of Ti4N4, with Ti3NbN4 at 1.49 Å beneath it as cut"}, "method": {"name": "r²SCAN on a slab", "program": "dft", "known_error": "In our r²SCAN tests, work functions were 0.2 eV too low on average and up to 0.7 (37 faces of 16 crystals), and five elements' mean surface energies within 21% of measurement; compounds' are untested."}, "notes": ["The surface stress is rough: in our test on one face of a metal, it went from 0.8 to 1.9 N/m with the mesh and the thickness.", "The cut leaves half of one plane on each side, and a face that ends in a whole plane can have very different values.", "The cut breaks 42.9 Ti–Ti (3.01 Å), 31.2 Ti–N (2.13 Å), 11.7 Ti–Nb (3.01 Å) and 7.8 Nb–N (2.16 Å) bonds per nm², for the two new faces together.", "The slab is bare and stoichiometric. A learned potential (PET-OMat) chose its cut and starting positions, from which r²SCAN relaxed it. A reconstruction may have been missed, and no other thickness was tried."], "values": {"surface_energy_J_per_m2": 2.89, "work_function_eV": 3.61, "tensile_surface_stress_averaged_over_directions_N_per_m": 0.5, "outer_atoms_move_out_from_slab_middle_A": {"N": -0.12, "Ti": -0.25}}, "structure": {"cell": {"a": 8.515}, "sites": [["Ti", "4a", 0, 0, 0], ["Ti", "24d", 0, 0.25, 0.25], ["Nb", "4b", 0.5, 0.5, 0.5], ["N", "8c", 0.25, 0.25, 0.25], ["N", "24e", 0.2461, 0, 0]], "relaxed_in": "r²SCAN", "starting_structure": "an ordered model of a disordered alloy, made by putting other elements into a structure from the Materials Project or the Crystallography Open Database and relaxing it with the learned potential PET-OMat", "slab": {"atoms": 64, "thickness_A": 12.0, "surface_cell": {"a": 6.02, "b": 8.52, "gamma": 90.0}}}, "ground_state": {"method": "r²SCAN", "program": "dft", "energy_above_hull_meV_per_atom": 27, "magnetic_order": "none"}, "notes_on_the_results": {"notes": ["Another cut of this face gives 2.89 J/m², as the mean of its two sides."]}, "run_times": {"this_property": ["The learned potential PET-OMat, first guess at the structure, which DFT may not use (16 atoms): 7 s on 4 vCPUs (Intel Xeon).", "The learned potential PET-OMat, screening and relaxations of candidate slabs, 4 runs: from 31 s (at most 112 atoms, 1 face) to 82 s (at most 112 atoms, 7 faces) on 16 vCPUs, summing to 3.6 min.", "r²SCAN relaxation in a fixed cell, 4 runs (cell with vacuum): from 32 s (48 atoms, 36 k-points, 5 steps) to 75 s (64 atoms, 30 k-points, 7 steps) on 16 vCPUs (AMD EPYC), summing to 4.0 min.", "r²SCAN single point, 4 runs (cell with vacuum): from 33 s to 86 s (both of those: 48 atoms, 81 k-points) on 16 vCPUs (AMD EPYC), summing to 4.0 min.", "r²SCAN single point, 3 runs (16 atoms): from 66 s (1,296 k-points) to 2.4 min (1,386 k-points) on 4 vCPUs (AMD EPYC), summing to 4.8 min.", "Together these used 3.4 vCPU-hours.", "These runs were for 4 cuts of its faces together."]}}